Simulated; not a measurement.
{"formula": "La6GeSb5", "space_group": "C2/m", "property": "electric field gradients and quadrupole couplings", "method": {"name": "r²SCAN+rVV10", "program": "dft", "known_error": "In our tests on 74 crystals, 83 quadrupole couplings of various elements lay typically 10% from the measured ones, and within 25% four times in five, though small ones can be far off."}, "notes": ["Spin–orbit coupling is left out, which can move the gradients at and beside Sb. In our tests it moved some heavy elements' by next to nothing, and Bi's in Bi₂Se₃ by over half."], "caution": "Some of these results are doubtful; see the notes after them.", "structure": {"cell": {"a": 7.947, "b": 13.743, "c": 7.937, "beta": 109.6}, "sites": [["La", "4i", 0.2434, 0, 0.7534], ["La", "8j", 0.2443, 0.1629, 0.2443], ["Ge", "2a", 0, 0, 0], ["Sb", "2d", 0, 0.5, 0.5], ["Sb", "4g", 0, 0.334, 0], ["Sb", "4h", 0, 0.1704, 0.5]], "relaxed_in": "r²SCAN+rVV10", "starting_structure": "a calculated one from the Alexandria database"}, "values": {"sites": null}, "ground_state": {"method": "r²SCAN+rVV10", "program": "dft", "energy_above_hull_meV_per_atom": 55, "magnetic_order": "none"}, "notes_on_the_results": {"notes": ["The gradients are for atoms at rest. Vzz is the tensor's principal value of largest size, in 10²¹ V/m², and η its asymmetry. C_Q is the size of eQVzz/h, for ¹²¹Sb, which has spin 5/2 and Q = −543 mb (Stone, IAEA, INDC(NDS)-0833, 2021). A site's number counts its element's sites in the structure's order. None is given as a value, since a gradient at Sb didn't settle.", "At Sb1, Vzz = +3.60 towards a neighbouring La and η = 0.29, so ¹²¹Sb has C_Q = 47.2 MHz and its highest NQR line at 13.9 MHz. A coarser mesh of k-points changes it by 6%.", "The gradient at Sb2 didn't settle, since its Vzz of about −0.27 changes by 0.22 on a coarser mesh of k-points.", "At Sb3, Vzz = −1.79 towards a neighbouring La and η = 0.07, so ¹²¹Sb has C_Q = 23.5 MHz and its highest NQR line at 7.04 MHz. A coarser mesh of k-points changes it by 15%.", "By Löwdin's projections, Sb1's p orbital along the axis of Vzz holds 1.28 electrons, and the two across it 1.29 each on average; Sb3's p orbital along the axis of Vzz holds 1.30 electrons, and the two across it 1.28 each on average. These counts move charge from anions to cations, so they compare only between sites with like neighbours, and to about 0.03 electron. In our tests an imbalance of under 0.2 electron followed the gradient poorly.", "Vzz at other sites: La1 +0.67, La2 +0.43, Ge +0.59. Vzz at Ge is unsure, since it changes much with the k-points.", "At another element's site that isn't called unsure, a coarser mesh of k-points may change the gradient by up to a quarter, or by 0.04 × 10²¹ V/m² where it is small."]}, "run_times": {"this_property": ["r²SCAN+rVV10 single point with electric field gradients, 2 runs (12 atoms): 23 s (240 k-points) and 39 s (8×8×8 k-mesh) on 16 vCPUs (AMD EPYC).", "r²SCAN+rVV10 single point (12 atoms, 240 k-points): 33 s on 16 vCPUs (AMD EPYC).", "Together these used 25 vCPU-minutes."]}}